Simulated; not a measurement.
{"material": "Nb₃Te on AlGaN₂(0001)", "family": "contacts to nitride semiconductors", "design": {"semiconductor": "AlGaN2", "face": "(0001)", "contact": "Nb3Te"}, "name": "Nb₃Te on AlGaN₂(0001)", "semiconductor": "AlGaN2", "semiconductor_face": "(0001)", "contact": "Nb3Te", "contact_structure": "relaxed from COD 1523365", "contact_space_group": "Pm-3n", "spin": "none, so any magnetic order is left out", "terminating_element": null, "segregated_element": null, "method": "Periodic cells of alternating semiconductor and contact, each with two interfaces and its own orientation of the contact, which takes the strain. The learned potential PET-MAD chose each cell's endings and arrangement. Our DFT code then relaxed all but the semiconductor's middle in r²SCAN (PAW, 480 eV). A barrier joins r²SCAN's Fermi level to the bulk's HSE06 band edges through the electrostatic potential in that middle, with spin–orbit coupling in the valence edge. It is the named face's, and the interface energy is the mean of that face's and the opposite one's. The interface energy is against the bulk semiconductor and the strained contact, whose strain energy is the learned potential's, at the chemical potentials given, which are in the middle of any range that is left free, and against the pure element for any added atoms. That with no reservoir has each cell at the potentials that favour it least, of those that the two crystals allow with the difference between the two mixed elements held as given. A relaxation has settled once its forces are under 0.12 eV/Å and the next step promises under 0.03 eV, or once they are under 0.35 eV/Å and two steps have gained under 0.03 eV.", "check_against_measurements": {"summary": "This method failed its comparison with measurements on such contacts. Against published electron barriers of 13 contacts on GaN and AlN, it was 1.16 eV off (root mean square), though studies of n-type and p-type layers differ by more than that among themselves. Within one study, the difference between two contacts was 1.00 eV off, which is worse than the 0.42 eV of predicting none. AlGaN₂, BN, most compounds and interface energies are unchecked. That comparison came before the search was made to favour stoichiometric faces, and a rerun of most of its cases was still worse than predicting none. The calculated gaps of GaN and AlN are 3.15 and 5.61 eV, against a measured 3.43 (Liu et al., MRS Proceedings) and 6.02 (Physical Review B 82, 075208, 2010). So these values are this method's, and aren't known to be a real contact's.", "properties": {}}, "notes": ["with one cell, the barrier is that of the arrangement found, and another search could give a different one", "across this face the ordered alloy is a stack of pure planes, and each face is tried with only three of its four endings, so which parent compound's layer the contact meets, and a surplus of up to a plane, needn't be a preference", "on this polar face the barrier is rough, as the potential's slope in the semiconductor's middle is followed in a straight line to the face", "every interface is clean and at 0 K; the search lets the outer 3 to 4 Å of each crystal mix, which for a reactive metal can take up most or all of the contact, as that may be only 11 Å thick", "the search is short and can miss the lowest arrangement, and the barriers have no image lowering or band bending", "the k-mesh is shifted to leave out the zone's centre, so states at a band's very edge aren't sampled; a negative barrier means that the Fermi level lies in the band, and its size is rough", "VASP supplied the band edges' small steps from the k-mesh to the true extrema, and the spin–orbit shift", "the two mixed elements' chemical potentials differ as the energies of formation of AlN and GaN do, or as nearly as the contact allows", "in choosing the cells, any more or less N than a stoichiometric face has was priced at whichever end of the semiconductor's range of chemical potentials favours it least", "AlGaN₂ is an ordered crystal, which stands for the alloy with equal parts", "the search could add or remove outer atoms, so the element that meets the contact needn't be the one that usually ends this face"], "caution": "Some of these results are doubtful; see the notes after them.", "electron_barrier_eV": 1.3, "hole_barrier_eV": 2.88, "hse06_band_gap_eV": 4.18, "interface_energy_J_per_m2": 0.53, "interface_energy_with_no_reservoir_J_per_m2": 1.27, "values_are": "means over the cells", "cells_without_a_result": 0, "barrier_standard_error_eV": 0.27, "barrier_standard_error_is": "from the 0.27 eV by which such a contact's cells usually scatter", "chemical_potentials_against_the_elements_eV": {"Al": -2.6, "Ga": -0.65, "N": -0.65, "Nb": -0.15, "Te": -0.46}, "cells": [{"contact_face": "(210)", "contact_strains_percent": [6.8, 3.4], "area_angstrom2": 68.5, "formula": "Al32Ga32N73Nb36Te11", "electron_barrier_eV": 1.3, "hole_barrier_eV": 2.88, "interface_energy_J_per_m2": 0.53, "rough_electron_barrier_at_the_opposite_face_eV": 1.68, "k_mesh": [6, 2, 1], "largest_force_eV_per_angstrom": 0.079, "relaxation_settled": true, "thickest_mixed_layer_angstrom": 1.0, "contact_atoms": 47, "contact_atoms_over_3.6_angstrom_from_the_semiconductors": 26, "structure_from_the_learned_potential": {"lattice_angstrom": [[0.0, 5.448, 0.0], [-12.582, 0.0, 0.0], [-5.156, 0.663, 35.153]], "species": ["Nb", "Nb", "Te", "Nb", "Nb", "Nb", "Nb", "Te", "N", "Nb", "Te", "Nb", "Nb", "Nb", "Nb", "N", "N", "N", "N", "N", "N", "N", "Ga", "Ga", "Ga", "Ga", "Ga", "N", "Ga", "Ga", "Ga", "N", "N", "N", "N", "N", "N", "N", "N", "Al", "Al", "Al", "Al", "Al", "Al", "Al", "Al", "N", "N", "N", "N", "N", "N", "N", "N", "Ga", "Ga", "Ga", "Ga", "Ga", "Ga", "Ga", "Ga", "N", "N", "N", "N", "N", "N", "N", "N", "Al", "Al", "Al", "Al", "Al", "Al", "Al", "Al", "N", "N", "N", "N", "N", "N", "N", "N", "Ga", "Ga", "Ga", "Ga", "Ga", "Ga", "Ga", "Ga", "N", "N", "N", "N", "N", "N", "N", "N", "Al", "Al", "Al", "Al", "Al", "Al", "Al", "Al", "N", "N", "N", "N", "N", "N", "N", "N", "Ga", "Ga", "Ga", "Ga", "Ga", "Ga", "Ga", "Ga", "Al", "N", "N", "N", "N", "N", "N", "N", "N", "Al", "Al", "Al", "Al", "Al", "Al", "Al", "N", "N", "N", "N", "N", "Nb", "N", "N", "Nb", "Nb", "Nb", "N", "Nb", "Nb", "Nb", "Te", "Te", "Nb", "Nb", "Te", "Nb", "Nb", "Nb", "Nb", "Te", "Nb", "Nb", "Te", "Nb", "Nb", "Nb", "Nb", "Te", "Nb", "Nb", "Te", "Nb", "Nb", "Nb", "Nb", "Te"], "cartesian_positions_angstrom": [[-2.983, 1.564, -15.13], [-8.04, 0.401, -14.921], [-2.0, 4.215, -14.882], [-7.979, 3.102, -14.824], [-11.203, 4.68, -14.525], [-5.098, 4.301, -14.565], [-0.239, 2.033, -14.103], [-5.694, 1.542, -13.62], [-1.876, 1.24, -13.136], [-10.544, 2.255, -12.791], [-9.08, 4.693, -12.676], [-0.526, 5.04, -12.563], [-3.135, 2.876, -12.376], [-3.372, 0.045, -12.41], [-6.374, 3.841, -12.115], [-10.984, 2.689, -10.728], [-4.684, 2.794, -10.657], [-0.049, 5.4, -10.609], [-7.711, 2.765, -10.555], [-1.709, 2.761, -10.568], [-6.279, 5.342, -10.54], [-3.213, 0.047, -10.377], [-0.046, 1.846, -10.04], [-6.242, 1.728, -9.919], [-9.353, 1.852, -9.926], [-11.013, 4.512, -9.916], [-1.622, 4.52, -9.808], [-9.43, 5.454, -10.337], [-7.875, 4.533, -9.737], [-4.737, 4.515, -9.732], [-3.173, 1.842, -9.724], [-0.008, 1.823, -8.025], [-6.26, 1.79, -7.935], [-11.036, 4.53, -7.952], [-9.424, 1.846, -7.948], [-1.579, 4.546, -7.889], [-3.156, 1.824, -7.829], [-4.719, 4.522, -7.828], [-7.849, 4.536, -7.829], [-9.455, 0.011, -7.358], [-11.016, 2.723, -7.366], [0.004, 0.019, -7.354], [-1.546, 2.724, -7.314], [-7.851, 2.708, -7.316], [-3.142, 5.441, -7.269], [-6.291, 0.002, -7.269], [-4.735, 2.709, -7.257], [-9.449, 0.004, -5.46], [-11.015, 2.723, -5.468], [-6.292, 5.452, -5.404], [-7.862, 2.714, -5.434], [-3.143, 5.446, -5.406], [-4.724, 2.72, -5.398], [0.001, 0.012, -5.461], [-1.562, 2.724, -5.436], [-11.012, 4.54, -4.773], [-12.572, 1.817, -4.756], [-7.879, 4.539, -4.764], [-9.445, 1.814, -4.767], [-4.72, 4.542, -4.738], [-6.3, 1.816, -4.734], [-1.559, 4.543, -4.755], [-3.137, 1.82, -4.746], [-11.009, 4.54, -2.798], [-12.582, 1.816, -2.798], [-7.864, 4.54, -2.798], [-9.436, 1.816, -2.798], [-4.718, 4.54, -2.798], [-6.291, 1.816, -2.798], [-1.573, 4.54, -2.798], [-3.145, 1.816, -2.798], [-9.436, 0.0, -2.226], [-11.009, 2.724, -2.226], [-6.291, 5.448, -2.226], [-7.864, 2.724, -2.226], [-3.145, 5.448, -2.226], [-4.718, 2.724, -2.226], [0.0, 0.0, -2.226], [-1.573, 2.724, -2.226], [-9.436, 0.0, -0.334], [-11.009, 2.724, -0.334], [-6.291, 5.448, -0.334], [-7.864, 2.724, -0.334], [-3.145, 5.448, -0.334], [-4.718, 2.724, -0.334], [0.0, 0.0, -0.334], [-1.573, 2.724, -0.334], [-11.009, 4.54, 0.334], [-12.582, 1.816, 0.334], [-7.864, 4.54, 0.334], [-9.436, 1.816, 0.334], [-4.718, 4.54, 0.334], [-6.291, 1.816, 0.334], [-1.573, 4.54, 0.334], [-3.145, 1.816, 0.334], [-11.009, 4.54, 2.3], [-12.582, 1.816, 2.3], [-7.864, 4.54, 2.3], [-9.436, 1.816, 2.3], [-4.718, 4.54, 2.3], [-6.291, 1.816, 2.3], [-1.573, 4.54, 2.3], [-3.145, 1.816, 2.3], [-9.436, 0.0, 2.872], [-11.009, 2.724, 2.872], [-6.291, 5.448, 2.872], [-7.864, 2.724, 2.872], [-3.145, 5.448, 2.872], [-4.718, 2.724, 2.872], [0.0, 0.0, 2.872], [-1.573, 2.724, 2.872], [-9.406, -0.019, 4.761], [-11.003, 2.713, 4.895], [-6.295, 5.455, 4.766], [-7.834, 2.713, 4.793], [-3.142, 5.455, 4.788], [-4.733, 2.736, 4.768], [-0.027, -0.019, 4.764], [-1.605, 2.767, 4.763], [-11.005, 4.616, 5.363], [-12.685, 1.79, 5.339], [-7.822, 4.527, 5.439], [-9.36, 1.771, 5.368], [-4.731, 4.55, 5.432], [-6.251, 1.794, 5.465], [-1.6, 4.554, 5.494], [-3.171, 1.833, 5.413], [-11.042, 2.701, 7.27], [-0.052, 1.821, 7.297], [-3.148, 1.873, 7.35], [-4.753, 4.568, 7.377], [-7.841, 4.498, 7.392], [-10.988, 4.529, 7.355], [-6.252, 1.785, 7.462], [-1.564, 4.595, 7.553], [-9.452, 1.74, 7.451], [-4.699, 2.78, 7.977], [-3.225, 0.081, 7.978], [-1.584, 2.732, 7.969], [-7.809, 2.693, 7.951], [-9.392, 5.312, 8.015], [-12.512, 0.057, 8.001], [-6.31, 5.426, 8.109], [-3.784, 0.465, 9.747], [-4.475, 3.197, 9.828], [-11.845, 0.455, 9.716], [-8.011, 2.566, 9.756], [-1.554, 2.326, 9.803], [-9.994, 1.913, 9.965], [-9.213, 5.383, 9.941], [-6.552, 5.25, 10.033], [-3.223, 2.031, 10.728], [-4.888, 4.789, 10.888], [-0.157, 1.585, 10.977], [-11.395, 2.996, 11.026], [-7.97, 3.914, 11.239], [-7.899, 1.102, 11.31], [-10.714, 4.867, 11.275], [-1.716, 4.834, 11.784], [-5.698, 2.343, 12.636], [-10.561, 2.314, 12.95], [-6.146, 5.076, 13.62], [-9.156, 5.134, 13.643], [-3.216, 0.996, 13.622], [-12.195, 5.252, 13.637], [-3.337, 3.668, 13.695], [-8.132, 2.405, 14.206], [-0.588, 2.461, 14.612], [-5.651, 2.382, 15.461], [-1.246, 5.179, 15.817], [-4.346, 5.16, 15.961], [-10.615, 1.06, 15.858], [-10.59, 3.747, 15.844], [-7.421, 5.109, 15.955], [-3.097, 2.422, 16.424], [-8.135, 2.374, 17.109], [-0.563, 2.399, 17.53], [-8.944, 5.079, 18.159], [-11.923, 5.097, 18.072], [-5.563, 1.067, 18.27], [-5.556, 3.762, 18.182], [-2.432, 5.222, 18.198], [-10.649, 2.356, 18.695], [-3.04, 2.532, 19.344]]}, "structure_relaxed_in_r2scan": {"lattice_angstrom": [[0.0, 5.448, 0.0], [-12.582, 0.0, 0.0], [-5.339, 0.553, 35.185]], "species": ["Nb", "Nb", "Te", "Nb", "Nb", "Nb", "Nb", "Te", "N", "Nb", "Te", "Nb", "Nb", "Nb", "Nb", "N", "N", "N", "N", "N", "N", "N", "Ga", "Ga", "Ga", "Ga", "Ga", "N", "Ga", "Ga", "Ga", "N", "N", "N", "N", "N", "N", "N", "N", "Al", "Al", "Al", "Al", "Al", "Al", "Al", "Al", "N", "N", "N", "N", "N", "N", "N", "N", "Ga", "Ga", "Ga", "Ga", "Ga", "Ga", "Ga", "Ga", "N", "N", "N", "N", "N", "N", "N", "N", "Al", "Al", "Al", "Al", "Al", "Al", "Al", "Al", "N", "N", "N", "N", "N", "N", "N", "N", "Ga", "Ga", "Ga", "Ga", "Ga", "Ga", "Ga", "Ga", "N", "N", "N", "N", "N", "N", "N", "N", "Al", "Al", "Al", "Al", "Al", "Al", "Al", "Al", "N", "N", "N", "N", "N", "N", "N", "N", "Ga", "Ga", "Ga", "Ga", "Ga", "Ga", "Ga", "Ga", "Al", "N", "N", "N", "N", "N", "N", "N", "N", "Al", "Al", "Al", "Al", "Al", "Al", "Al", "N", "N", "N", "N", "N", "Nb", "N", "N", "Nb", "Nb", "Nb", "N", "Nb", "Nb", "Nb", "Te", "Te", "Nb", "Nb", "Te", "Nb", "Nb", "Nb", "Nb", "Te", "Nb", "Nb", "Te", "Nb", "Nb", "Nb", "Nb", "Te", "Nb", "Nb", "Te", "Nb", "Nb", "Nb", "Nb", "Te"], "cartesian_positions_angstrom": [[-2.781, 1.691, -15.18], [-7.839, 0.55, -14.893], [-1.675, 4.331, -15.016], [-7.828, 3.266, -14.799], [-11.025, 4.681, -14.6], [-4.816, 4.436, -14.482], [0.0, 2.05, -14.162], [-5.488, 1.713, -13.647], [-1.624, 1.188, -13.154], [-10.365, 2.352, -12.846], [-9.029, 4.939, -12.662], [-0.374, 5.045, -12.559], [-2.354, 3.066, -12.528], [-3.202, 0.168, -12.386], [-6.468, 3.855, -12.121], [-10.941, 2.702, -10.72], [-4.78, 2.796, -10.527], [0.003, 5.405, -10.574], [-7.756, 2.766, -10.549], [-1.631, 2.741, -10.522], [-6.302, 5.356, -10.54], [-3.218, 0.031, -10.369], [0.028, 1.836, -10.01], [-6.279, 1.738, -9.906], [-9.359, 1.854, -9.913], [-10.984, 4.499, -9.898], [-1.594, 4.549, -9.828], [-9.418, 5.453, -10.286], [-7.869, 4.524, -9.726], [-4.767, 4.522, -9.737], [-3.23, 1.889, -9.822], [0.01, 1.817, -7.984], [-6.288, 1.787, -7.89], [-11.032, 4.525, -7.918], [-9.431, 1.844, -7.913], [-1.579, 4.548, -7.884], [-3.156, 1.832, -7.873], [-4.724, 4.54, -7.806], [-7.844, 4.528, -7.805], [-9.449, 0.007, -7.358], [-11.012, 2.723, -7.342], [0.002, 0.01, -7.348], [-1.557, 2.721, -7.341], [-7.857, 2.703, -7.3], [-3.146, 5.458, -7.298], [-6.291, 0.004, -7.259], [-4.736, 2.713, -7.288], [-9.448, 0.003, -5.445], [-11.015, 2.722, -5.438], [-6.293, 5.448, -5.382], [-7.865, 2.714, -5.408], [-3.14, 5.45, -5.41], [-4.721, 2.719, -5.403], [0.0, 0.009, -5.444], [-1.565, 2.723, -5.44], [-11.012, 4.541, -4.774], [-12.58, 1.817, -4.764], [-7.878, 4.538, -4.765], [-9.444, 1.811, -4.766], [-4.715, 4.539, -4.752], [-6.294, 1.816, -4.742], [-1.565, 4.54, -4.768], [-3.139, 1.819, -4.759], [-11.009, 4.54, -2.798], [-12.582, 1.816, -2.798], [-7.864, 4.54, -2.798], [-9.436, 1.816, -2.798], [-4.718, 4.54, -2.798], [-6.291, 1.816, -2.798], [-1.573, 4.54, -2.798], [-3.145, 1.816, -2.798], [-9.436, 0.0, -2.226], [-11.009, 2.724, -2.226], [-6.291, 5.448, -2.226], [-7.864, 2.724, -2.226], [-3.145, 5.448, -2.226], [-4.718, 2.724, -2.226], [0.0, 0.0, -2.226], [-1.573, 2.724, -2.226], [-9.436, 0.0, -0.334], [-11.009, 2.724, -0.334], [-6.291, 5.448, -0.334], [-7.864, 2.724, -0.334], [-3.145, 5.448, -0.334], [-4.718, 2.724, -0.334], [0.0, 0.0, -0.334], [-1.573, 2.724, -0.334], [-11.009, 4.54, 0.334], [-12.582, 1.816, 0.334], [-7.864, 4.54, 0.334], [-9.436, 1.816, 0.334], [-4.718, 4.54, 0.334], [-6.291, 1.816, 0.334], [-1.573, 4.54, 0.334], [-3.145, 1.816, 0.334], [-11.009, 4.54, 2.3], [-12.582, 1.816, 2.3], [-7.864, 4.54, 2.3], [-9.436, 1.816, 2.3], [-4.718, 4.54, 2.3], [-6.291, 1.816, 2.3], [-1.573, 4.54, 2.3], [-3.145, 1.816, 2.3], [-9.436, 0.0, 2.872], [-11.009, 2.724, 2.872], [-6.291, 5.448, 2.872], [-7.864, 2.724, 2.872], [-3.145, 5.448, 2.872], [-4.718, 2.724, 2.872], [0.0, 0.0, 2.872], [-1.573, 2.724, 2.872], [-9.422, -0.015, 4.757], [-10.999, 2.714, 4.782], [-6.299, 5.454, 4.757], [-7.854, 2.707, 4.789], [-3.14, 5.455, 4.775], [-4.733, 2.731, 4.758], [-0.014, -0.009, 4.765], [-1.585, 2.762, 4.758], [-11.004, 4.557, 5.392], [-12.619, 1.816, 5.372], [-7.843, 4.53, 5.444], [-9.418, 1.784, 5.415], [-4.732, 4.55, 5.428], [-6.267, 1.798, 5.473], [-1.586, 4.56, 5.494], [-3.155, 1.837, 5.413], [-11.055, 2.716, 7.691], [-0.039, 1.834, 7.304], [-3.14, 1.875, 7.338], [-4.752, 4.569, 7.355], [-7.842, 4.494, 7.392], [-10.989, 4.528, 7.35], [-6.247, 1.785, 7.463], [-1.567, 4.602, 7.539], [-9.447, 1.738, 7.434], [-4.686, 2.782, 7.982], [-3.23, 0.083, 7.978], [-1.58, 2.732, 7.982], [-7.821, 2.684, 7.961], [-9.393, 5.323, 8.037], [-12.504, 0.061, 8.007], [-6.306, 5.414, 8.103], [-3.799, 0.48, 9.718], [-4.421, 3.211, 9.794], [-11.819, 0.419, 9.721], [-8.015, 2.529, 9.768], [-1.531, 2.345, 9.809], [-9.984, 1.922, 10.039], [-9.193, 5.353, 9.961], [-6.544, 5.197, 10.015], [-3.211, 2.031, 10.719], [-4.874, 4.792, 10.881], [-0.13, 1.565, 10.969], [-11.461, 3.031, 11.066], [-7.904, 3.831, 11.298], [-7.824, 1.02, 11.309], [-10.662, 4.853, 11.292], [-1.693, 4.848, 11.785], [-5.65, 2.346, 12.621], [-10.516, 2.326, 12.956], [-6.168, 5.083, 13.631], [-9.15, 5.1, 13.659], [-3.15, 0.966, 13.643], [-12.192, 5.215, 13.663], [-3.214, 3.575, 13.671], [-8.05, 2.354, 14.228], [-0.49, 2.395, 14.628], [-5.562, 2.341, 15.434], [-1.186, 5.108, 15.858], [-4.278, 5.09, 15.925], [-10.578, 1.024, 15.895], [-10.553, 3.719, 15.879], [-7.399, 5.081, 15.966], [-3.027, 2.376, 16.463], [-8.096, 2.336, 17.099], [-0.534, 2.395, 17.55], [-8.934, 5.036, 18.194], [-11.889, 5.088, 18.141], [-5.501, 1.015, 18.194], [-5.492, 3.7, 18.146], [-2.399, 5.2, 18.194], [-10.62, 2.338, 18.7], [-3.015, 2.492, 19.337]]}}], "notes_on_the_results": {"notes": ["in cell 1 one or more of the contact's atoms have at least four N neighbours, as in their nitride, which the mixed layer's thickness can miss; the barrier is that of this reacted interface", "in cell 1 the two interfaces together hold much more N than the semiconductor's formula gives, as the search could add and remove atoms; a real contact with less N to draw on could have another barrier", "the search could add or remove atoms at the chemical potentials given, as if from a reservoir, and the interface energy includes what that gained; had the two crystals been their only source, with pure elements left over or the alloy's proportions shifted, the same cells would give 1.27 J/m², or less if those elements reacted in turn"]}, "run_times": ["structure search with the learned potential PET-MAD (184 atoms): 980 s on 16 vCPUs (AMD EPYC).", "r²SCAN relaxation in our DFT code (184 atoms): 928 s on 16 vCPUs (Intel Xeon).", "r²SCAN single point in our DFT code (184 atoms): 1,151 s on 16 vCPUs (Intel Xeon)."]}